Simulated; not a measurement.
{"formula": "PtAs2", "space_group": "Pa-3", "property": "relaxed structure and ground state", "method": {"name": "HSEsol", "program": "dft", "in_general": "The crystal is relaxed with density functional theory in a plane-wave PAW code, using HSEsol, a hybrid of PBEsol with a quarter of exact exchange at short range, with spin. DFT starts from a learned potential's guess (PET-MAD or PET-OMat) where that lies near the starting structure, and from the starting structure too where the guess goes far. A few collinear magnetic orders are tried wherever a moment survives, and the relaxation keeps the starting symmetry unless such an order lowers it. All this is at 0 K, for perfectly ordered crystals, without zero-point energy, spin–orbit coupling, a Hubbard U or long-range dispersion forces. Here r²SCAN relaxes each crystal first and searches its magnetic orders. HSEsol then relaxes it again on a coarser k-mesh, and its energy is corrected to the usual mesh by the change that r²SCAN shows between the two. In HSE06, where we tested it, that leaves an error of about 2 meV per atom in an insulator, and up to 20 in a metal. Where both functionals give a crystal no moments and a gap of over 0.15 eV, and r²SCAN shows that the coarser mesh displaces its structure, that is corrected in the same way.", "caveats": ["HSEsol keeps HSE06's screening length, which HSE06's authors chose partly by its agreement with 13 solids' measured band gaps, and this crystal may have been among them."]}, "structure": {"cell": {"a": 5.937}, "sites": [["Pt", "4a", 0, 0, 0], ["As", "8c", 0.3836, 0.3836, 0.3836]], "relaxed_in": "HSEsol", "starting_structure": "a measured one from the Crystallography Open Database", "before_relaxation": {"space_group": "Pa-3", "cell": {"a": 5.967}, "sites": [["Pt", "4a", 0, 0, 0], ["As", "8c", 0.383, 0.383, 0.383]]}}, "values": {"volume_Å3_per_atom": 17.44, "density_g_per_cm3": 10.95, "formation_energy_eV_per_atom": -0.704, "band_gap_eV": 0.8, "least_direct_gap_eV": 1.5, "magnetic_order": "none"}, "measured": ["Measured at an unlisted temperature: a = 5.967 Å (Stassen and Heyding, Canadian Journal of Chemistry, 1968; COD 9012408). The relaxed volume is 1.5% smaller. In the measured cell, the relaxed fractional coordinates put every atom within 0.01 Å of its measured place."], "notes_on_the_results": {"notes": ["Relaxed PtAs₂: space group Pa-3, 12 atoms in the primitive cell, 17.44 Å³ per atom, 10.95 g/cm³", "Neighbours: Pt has 6 As at 2.48 Å [PtAs₆ octahedron, angles 86 to 94°]. As has 1 As at 2.39 Å and 3 Pt at 2.48 Å.", "Formation energy: −0.704 eV per atom, from fcc Pt (space group Fm-3m, ferromagnetic in the lowest state that our search found in HSEsol, unlike the real metal) and black As (space group Cmce; HSEsol puts this form 19 meV per atom lower than grey As).", "Magnetism: no moments. No lower state with moments came from a search in r²SCAN, or from a start with high spins in HSEsol.", "r²SCAN had relaxed the crystal to 18.09 Å³ per atom.", "Band gap (HSEsol): 0.80 eV, indirect, from a point near k = (0.37, 0.37, 0) to R. The least direct gap is 1.50 eV, at a point near k = (0.24, 0.06, 0). On this structure r²SCAN's gap is 0.54 eV, and its least direct gap is 1.26 eV. Here k is in the reciprocal axes of the conventional cell."]}, "run_times": {"this_calculation": ["r²SCAN single point, 5 runs (12 atoms): from 6 s (54 k-points) to 18 s (54 k-points, spin-polarised) on 4 vCPUs, summing to 62 s.", "r²SCAN relaxation (12 atoms, 5×5×5 k-mesh, 4 steps): 22 s on 4 vCPUs (Intel Xeon).", "HSEsol single point, 3 runs (12 atoms, 54 k-points): from 60 s to 2.3 min (both of those: spin-polarised) on 16 vCPUs, summing to 4.3 min.", "HSEsol relaxation (12 atoms, 54 k-points, 5 steps): 2.6 min on 16 vCPUs (AMD EPYC).", "r²SCAN single point with band energies, 2 runs (12 atoms, 108 k-points): 17 s (bands at 18 k-points) and 37 s (bands at 66 k-points) on 4 vCPUs (AMD EPYC).", "r²SCAN single point with band energies (12 atoms, 108 k-points, bands at 88 k-points): 14 s on 16 vCPUs (Intel Xeon).", "HSEsol single point with band energies (12 atoms, 5×5×5 k-mesh, bands at 7 k-points): 4.1 min on 16 vCPUs (AMD EPYC).", "Together these used 3.1 vCPU-hours."]}}